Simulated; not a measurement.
{"formula": "K2SrHfTe4", "space_group": "P2/m", "property": "band gap", "method": {"name": "HSE06, without phonons or spin–orbit coupling, but for the values that name the coupling", "program": "dft", "known_error": "In our tests on 150 semiconductors to which it gave 1 to 4 eV, HSE06 missed the measured gap by 0.3 eV on average, and was up to about 1 eV too narrow in ionic ones."}, "notes": ["The change that spin–orbit coupling makes to the gap is from HSE06 made self-consistent with it.", "In our tests on 16 gaps under 4 eV, HSE06 with the coupling was 0.2 eV narrower than measured on average, and it can be 1 eV narrower in an ionic crystal."], "structure": {"cell": {"a": 7.926, "b": 4.41, "c": 8.433, "beta": 106.87}, "sites": [["K", "1a", 0, 0, 0], ["K", "1e", 0.5, 0.5, 0], ["Sr", "1f", 0, 0.5, 0.5], ["Hf", "1g", 0.5, 0, 0.5], ["Te", "2m", 0.2721, 0, 0.7132], ["Te", "2n", 0.2925, 0.5, 0.2972]], "relaxed_in": "r²SCAN+rVV10", "starting_structure": "a calculated one from the Alexandria database"}, "values": {"band_gap_eV": 1.01, "gap_type": "direct", "valence_top_at": "Γ", "conduction_bottom_at": "Γ", "least_direct_gap_eV": 1.01, "band_gap_with_spin_orbit_eV": 0.81, "least_direct_gap_with_spin_orbit_eV": 0.81}, "ground_state": {"method": "r²SCAN+rVV10", "program": "dft", "energy_above_hull_meV_per_atom": 33, "band_gap_eV": 0.64, "band_gap_with_spin_orbit_eV": 0.47, "magnetic_order": "none"}, "run_times": {"this_property": ["HSE06 single point with band energies (8 atoms, 54 k-points, bands at 3 k-points): 21 s on 16 vCPUs (AMD EPYC).", "HSE06 single point (8 atoms, 18 k-points): 21 s on 16 vCPUs (Intel Xeon).", "HSE06+SOC single point (8 atoms, 18 k-points): 62 s on 16 vCPUs (Intel Xeon).", "Together these used 28 vCPU-minutes."]}}